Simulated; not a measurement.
{"material": "amorphous Al₂Hf₂O₇ on monolayer WSe₂", "family": "amorphous insulators on monolayer channels", "design": {"channel": "WSe2", "host": "Hf", "guest": "Al", "share": 0.5, "nitrogen": 0}, "what": "one periodic stack of amorphous Al₂Hf₂O₇ and monolayer WSe₂, with two interfaces", "formula": "Al24Hf24W12H8O88Se24", "method": "A stack is periodic, with one perfect trigonal prismatic sheet of 12 formula units between the two faces of a film of the insulator. The film was melted and quenched alone by the learned potential PET-MAD, with every mass set to 25 u, and four hydrogens on each face, which extra anions balance (two H₂O in an oxide). Restraints kept it within 21 Å, the anions apart, and each hydrogen on an anion near its face. That potential, with D3's dispersion, laid the sheet on the film and set the stack's height. Then r²SCAN+rVV10 relaxed its atoms for up to about eight steps at Γ, and r²SCAN at one other k-point lined up the sheet and the film's middle by the potentials at their atoms. The insulator's edges are medians over 6 cells of the glass alone, which PET-MAD quenched and r²SCAN relaxed. They are from PBE0 with 1/ε∞ of exact exchange, in one snapshot of PET-MAD's zero-point and 300 K vibrations. The sheet is cut from the 2H crystal, as r²SCAN+rVV10 relaxes that. Its edges are the free sheet's in HSE06, each moved as spin–orbit coupling moves r²SCAN's. The code is our DFT code, but for the crystal, the spin–orbit shifts and the glass's ε∞, which are VASP's.", "check_against_measurements": {"summary": "This method failed its check, against 20 barriers for holes by photoemission on MoS₂ and WS₂ of one or more layers. A change of insulator was 1.31 eV off (root mean square), where 0.5 was allowed and predicting no change gives 1.28. The values were 1.0 eV off, and the worst, one each of TiO₂ and ZnO, 2.5 eV. Three changes of channel on silica were 0.95 eV off, against 0.57. Six conduction edges by internal photoemission were from 0.4 eV too low to 1.4 eV too high. These figures are from before hydrogen was tethered to the anions in the melt. The channel's gap, which the barrier for electrons subtracts, is unchecked, as are the density, the permittivity and the bonds.", "properties": {}}, "caveats": ["The barriers rest on the dipoles of the film's faces, which the potential and the assumed amount of hydrogen set, and the standard errors leave that out. The potential feels no long-range field, and nothing keeps a film unpolarised. So a stack's barriers are for the film's middle, between faces whose own can differ by 2 eV. An insulator that is grown on a sheet may meet it quite differently, and its screening of the sheet's gap isn't included.", "A stack has a gap if r²SCAN gives it over 0.3 eV at its one k-point. The others are averaged in, and the mean is unsound if they are the majority.", "By our own rule, a cell is partly crystallised if its cations' strongest Bragg peak is over half a perfect crystal's. Glassy ones have 0.15 to 0.4 of it, and some lie between.", "The hybrid's gaps of these glasses can miss those of real films by about 2 eV either way. Silica's is 9.9 eV against a measured 8.9 (Afanas'ev and Stesmans, 2000).", "The quick quench leaves defects in some films, such as molecules of water, or silicon with under four anions."], "this_stack": {"electron_barrier_ev": 1.652, "hole_barrier_ev": 3.228, "r2scan_gap_at_one_k_point_ev": 2.282}, "mean_of_all_stacks": {"electron_barrier_ev": 1.553, "hole_barrier_ev": 3.326, "percent_with_a_gap": 100.0}, "partly_crystallised": false, "strongest_bragg_peak_of_the_cations": 0.252, "closest_pair_across_without_hydrogen": {"atoms": "Se–O", "angstrom": 2.92}, "hydrogens_on_no_anion": 0, "quench_ps": 13.8, "structure_from_learned_potential": {"lattice_angstrom": [[11.424, 0.0, 0.0], [-5.712, 9.894, 0.0], [0.0, 0.0, 24.683]], "sites_fractional": [["W", 0.1649, 0.682, 0.0672], ["Se", 0.8312, 0.3485, 0.0004], ["Se", 0.8307, 0.3481, 0.1348], ["W", 0.3312, 0.015, 0.0673], ["Se", 0.9979, 0.6817, 0.9998], ["Se", 0.9982, 0.6812, 0.1344], ["W", 0.1641, 0.1817, 0.0671], ["Se", 0.8325, 0.8489, 0.001], ["Se", 0.831, 0.8482, 0.1344], ["W", 0.331, 0.5163, 0.0663], ["Se", 0.9973, 0.1813, 0.9999], ["Se", 0.9982, 0.1822, 0.1347], ["W", 0.4974, 0.8493, 0.0669], ["Se", 0.1635, 0.5149, 0.9995], ["Se", 0.1651, 0.5152, 0.1345], ["W", 0.498, 0.3483, 0.067], ["Se", 0.1649, 0.0151, 0.9998], ["Se", 0.1652, 0.0164, 0.1346], ["W", 0.6638, 0.6816, 0.0668], ["Se", 0.3312, 0.348, 0.9996], ["Se", 0.3311, 0.3502, 0.1336], ["W", 0.8312, 0.0157, 0.0676], ["Se", 0.4983, 0.6827, 0.9989], ["Se", 0.4974, 0.6834, 0.1329], ["W", 0.6642, 0.1809, 0.0674], ["Se", 0.3308, 0.8486, 0.9995], ["Se", 0.3313, 0.8488, 0.1349], ["W", 0.8308, 0.5152, 0.0674], ["Se", 0.4982, 0.1812, 0.9999], ["Se", 0.4979, 0.1819, 0.1345], ["W", 0.9994, 0.8489, 0.0674], ["Se", 0.6647, 0.5149, 0.9996], ["Se", 0.6636, 0.5154, 0.1343], ["W", 0.9979, 0.3484, 0.0673], ["Se", 0.6652, 0.0144, 0.0003], ["Se", 0.6641, 0.015, 0.1349], ["O", 0.6785, 0.8465, 0.6137], ["Al", 0.7736, 0.3669, 0.436], ["Hf", 0.9608, 0.0935, 0.7424], ["Hf", 0.6124, 0.5269, 0.4067], ["Hf", 0.7055, 0.124, 0.5472], ["O", 0.017, 0.0085, 0.3241], ["Hf", 0.0391, 0.7732, 0.6338], ["O", 0.9318, 0.7694, 0.2567], ["O", 0.9055, 0.7322, 0.6994], ["O", 0.6857, 0.7424, 0.5268], ["O", 0.541, 0.9581, 0.5789], ["Hf", 0.9951, 0.6656, 0.7575], ["O", 0.8002, 0.8844, 0.7635], ["O", 0.9921, 0.3088, 0.5063], ["O", 0.8067, 0.1103, 0.7864], ["O", 0.9198, 0.0118, 0.671], ["O", 0.4228, 0.0854, 0.4256], ["O", 0.991, 0.2816, 0.7159], ["O", 0.9713, 0.4889, 0.7821], ["O", 0.4343, 0.9713, 0.6668], ["Hf", 0.3508, 0.338, 0.5773], ["Al", 0.5834, 0.2962, 0.5194], ["Al", 0.387, 0.5492, 0.4678], ["Al", 0.9017, 0.8558, 0.813], ["O", 0.0508, 0.0044, 0.7855], ["Al", 0.5396, 0.706, 0.5711], ["Hf", 0.1252, 0.279, 0.4687], ["O", 0.2851, 0.409, 0.5153], ["O", 0.4777, 0.5382, 0.5934], ["O", 0.1886, 0.6881, 0.4041], ["Hf", 0.3805, 0.2282, 0.428], ["O", 0.5489, 0.0014, 0.7879], ["Hf", 0.2811, 0.8934, 0.4235], ["Al", 0.2337, 0.4436, 0.3586], ["O", 0.6266, 0.895, 0.7053], ["O", 0.5522, 0.1788, 0.5765], ["O", 0.112, 0.6829, 0.6824], ["O", 0.1429, 0.5969, 0.5077], ["O", 0.5064, 0.3126, 0.349], ["O", 0.1631, 0.123, 0.4781], ["O", 0.1221, 0.4879, 0.6157], ["Al", 0.546, 0.8925, 0.6454], ["O", 0.7741, 0.6442, 0.4522], ["O", 0.49, 0.5932, 0.242], ["Hf", 0.5239, 0.7197, 0.3006], ["O", 0.7162, 0.244, 0.3796], ["O", 0.258, 0.1281, 0.3585], ["O", 0.1572, 0.1885, 0.7043], ["O", 0.672, 0.4552, 0.2704], ["O", 0.2276, 0.49, 0.4304], ["Hf", 0.7662, 0.7942, 0.6828], ["Hf", 0.686, 0.3384, 0.6371], ["O", 0.6884, 0.2273, 0.4891], ["O", 0.5837, 0.5936, 0.3353], ["O", 0.3052, 0.9112, 0.3412], ["Al", 0.0924, 0.0806, 0.636], ["O", 0.17, 0.9318, 0.5717], ["Hf", 0.814, 0.6251, 0.5335], ["Hf", 0.518, 0.113, 0.7282], ["Al", 0.6712, 0.3256, 0.326], ["O", 0.9477, 0.4151, 0.4119], ["Al", 0.3489, 0.2333, 0.6898], ["O", 0.3405, 0.6377, 0.3336], ["O", 0.6155, 0.8388, 0.8375], ["O", 0.8936, 0.7045, 0.8121], ["O", 0.8521, 0.406, 0.2986], ["O", 0.2832, 0.5534, 0.6967], ["Al", 0.9244, 0.7949, 0.4292], ["O", 0.338, 0.116, 0.7419], ["O", 0.6093, 0.9558, 0.4118], ["O", 0.0691, 0.6833, 0.3073], ["O", 0.3054, 0.3725, 0.318], ["O", 0.5785, 0.1517, 0.2956], ["Hf", 0.8564, 0.5864, 0.303], ["O", 0.332, 0.8893, 0.5027], ["O", 0.8324, 0.4571, 0.6868], ["O", 0.6018, 0.3652, 0.4513], ["O", 0.993, 0.0162, 0.5716], ["O", 0.1468, 0.197, 0.2536], ["O", 0.1244, 0.9579, 0.6739], ["O", 0.8492, 0.9053, 0.4192], ["O", 0.8637, 0.4882, 0.4943], ["O", 0.4209, 0.6901, 0.5175], ["O", 0.5279, 0.285, 0.686], ["Al", 0.0999, 0.5388, 0.4409], ["O", 0.6639, 0.4398, 0.567], ["O", 0.1176, 0.2627, 0.3861], ["O", 0.8214, 0.2926, 0.591], ["O", 0.6842, 0.1413, 0.892], ["O", 0.4093, 0.2538, 0.5168], ["O", 0.4317, 0.7146, 0.6313], ["O", 0.9649, 0.8227, 0.5001], ["O", 0.2246, 0.9842, 0.2602], ["Hf", 0.101, 0.8804, 0.3184], ["O", 0.6769, 0.2613, 0.7836], ["O", 0.1531, 0.2557, 0.6037], ["Hf", 0.485, 0.435, 0.2791], ["O", 0.5442, 0.6666, 0.4337], ["O", 0.8384, 0.8971, 0.8709], ["Al", 0.2939, 0.7352, 0.5322], ["Al", 0.857, 0.8997, 0.3463], ["Hf", 0.9827, 0.4533, 0.5545], ["O", 0.8508, 0.7638, 0.6029], ["O", 0.7067, 0.8805, 0.3241], ["Al", 0.4437, 0.5725, 0.6668], ["Al", 0.8157, 0.8899, 0.5661], ["O", 0.3134, 0.1604, 0.6216], ["Hf", 0.6758, 0.8584, 0.4556], ["O", 0.7594, 0.4872, 0.3726], ["O", 0.2587, 0.7736, 0.5978], ["Al", 0.1509, 0.1866, 0.3267], ["O", 0.1008, 0.4605, 0.3295], ["Al", 0.6831, 0.1393, 0.8237], ["O", 0.1014, 0.8742, 0.409], ["Hf", 0.3688, 0.9968, 0.5908], ["O", 0.8638, 0.1665, 0.3296], ["O", 0.6897, 0.1872, 0.6832], ["O", 0.9544, 0.6103, 0.5818], ["Hf", 0.3848, 0.1076, 0.3046], ["Hf", 0.1575, 0.3646, 0.6694], ["Al", 0.1852, 0.6422, 0.3346], ["Hf", 0.8497, 0.3354, 0.7386], ["O", 0.1604, 0.8354, 0.7729], ["Al", 0.1704, 0.9778, 0.7456], ["Al", 0.0881, 0.9815, 0.5244], ["Al", 0.6619, 0.9311, 0.7725], ["Al", 0.9249, 0.3399, 0.3443], ["O", 0.4082, 0.4208, 0.4282], ["Al", 0.2351, 0.6512, 0.6503], ["O", 0.8838, 0.7548, 0.3541], ["O", 0.7684, 0.9954, 0.5198], ["Hf", 0.6696, 0.0574, 0.3405], ["O", 0.3874, 0.2435, 0.2458], ["O", 0.5328, 0.9019, 0.2783], ["O", 0.3588, 0.3892, 0.6691], ["O", 0.5983, 0.6348, 0.6974], ["H", 0.0787, 0.1117, 0.2392], ["H", 0.9666, 0.7735, 0.2206], ["H", 0.286, 0.2156, 0.2413], ["H", 0.4716, 0.9172, 0.2568], ["H", 0.7375, 0.2214, 0.9131], ["H", 0.5536, 0.8506, 0.8602], ["H", 0.708, 0.8606, 0.859], ["H", 0.8507, 0.8761, 0.9076]]}, "structure_after_r2scan": {"lattice_angstrom": [[11.424, 0.0, 0.0], [-5.712, 9.894, 0.0], [0.0, 0.0, 24.683]], "sites_fractional": [["W", 0.0797, 0.6431, 0.0697], ["Se", 0.7471, 0.312, 0.003], ["Se", 0.7451, 0.3092, 0.1382], ["W", 0.2458, 0.976, 0.0691], ["Se", 0.9121, 0.6431, 0.0025], ["Se", 0.9127, 0.6425, 0.1373], ["W", 0.0794, 0.144, 0.0695], ["Se", 0.7459, 0.8103, 0.0028], ["Se", 0.746, 0.8103, 0.1378], ["W", 0.2462, 0.4778, 0.0687], ["Se", 0.9125, 0.1439, 0.0023], ["Se", 0.9134, 0.1438, 0.1379], ["W", 0.4126, 0.811, 0.0694], ["Se", 0.0785, 0.4766, 0.0018], ["Se", 0.0811, 0.4774, 0.1377], ["W", 0.4131, 0.3096, 0.0692], ["Se", 0.0787, 0.9767, 0.0018], ["Se", 0.0807, 0.978, 0.137], ["W", 0.5786, 0.6433, 0.0701], ["Se", 0.2463, 0.31, 0.0015], ["Se", 0.2476, 0.3122, 0.1362], ["W", 0.7463, 0.9774, 0.0701], ["Se", 0.4138, 0.6449, 0.0015], ["Se", 0.4109, 0.6445, 0.1364], ["W", 0.5801, 0.1428, 0.0696], ["Se", 0.2456, 0.8094, 0.0016], ["Se", 0.2459, 0.8105, 0.1375], ["W", 0.7448, 0.4766, 0.0705], ["Se", 0.4134, 0.1428, 0.0017], ["Se", 0.4128, 0.1416, 0.1363], ["W", 0.9129, 0.8105, 0.0699], ["Se", 0.5799, 0.4774, 0.0022], ["Se", 0.5768, 0.4755, 0.1379], ["W", 0.9134, 0.3107, 0.0704], ["Se", 0.5797, 0.9758, 0.0021], ["Se", 0.5793, 0.9769, 0.1379], ["O", 0.7011, 0.854, 0.6124], ["Al", 0.7963, 0.3787, 0.4349], ["Hf", 0.9827, 0.1009, 0.7427], ["Hf", 0.6354, 0.5389, 0.4052], ["Hf", 0.7308, 0.1357, 0.5471], ["O", 0.041, 0.0243, 0.3266], ["Hf", 0.0625, 0.7818, 0.6314], ["O", 0.952, 0.7892, 0.2582], ["O", 0.929, 0.7417, 0.6966], ["O", 0.7033, 0.7472, 0.5258], ["O", 0.5655, 0.9679, 0.5783], ["Hf", 0.0121, 0.6665, 0.7541], ["O", 0.8224, 0.8916, 0.7626], ["O", 0.0125, 0.3165, 0.5058], ["O", 0.8278, 0.1177, 0.7856], ["O", 0.9381, 0.0194, 0.6712], ["O", 0.4448, 0.0961, 0.4274], ["O", 0.0133, 0.2887, 0.7149], ["O", 0.9937, 0.4931, 0.7819], ["O", 0.4567, 0.9797, 0.666], ["Hf", 0.3745, 0.3454, 0.576], ["Al", 0.6063, 0.3048, 0.5183], ["Al", 0.4102, 0.5598, 0.4673], ["Al", 0.9233, 0.8587, 0.811], ["O", 0.0722, 0.0084, 0.7836], ["Al", 0.5602, 0.7148, 0.5708], ["Hf", 0.1483, 0.2917, 0.4677], ["O", 0.308, 0.4191, 0.515], ["O", 0.4976, 0.5462, 0.5929], ["O", 0.2136, 0.7015, 0.4012], ["Hf", 0.4078, 0.2412, 0.4251], ["O", 0.57, 0.0057, 0.7863], ["Hf", 0.3031, 0.9049, 0.4224], ["Al", 0.2619, 0.4609, 0.3572], ["O", 0.6494, 0.9015, 0.7042], ["O", 0.5776, 0.1886, 0.5757], ["O", 0.1321, 0.688, 0.6799], ["O", 0.1638, 0.6076, 0.5055], ["O", 0.5313, 0.328, 0.3478], ["O", 0.1818, 0.135, 0.4782], ["O", 0.1451, 0.4951, 0.6134], ["Al", 0.5682, 0.9014, 0.6447], ["O", 0.7974, 0.6537, 0.4511], ["O", 0.5184, 0.6132, 0.2395], ["Hf", 0.5508, 0.7348, 0.2995], ["O", 0.7357, 0.2568, 0.379], ["O", 0.2842, 0.1418, 0.356], ["O", 0.1773, 0.1947, 0.703], ["O", 0.6968, 0.4719, 0.269], ["O", 0.2529, 0.5042, 0.4295], ["Hf", 0.787, 0.8018, 0.6812], ["Hf", 0.7099, 0.349, 0.6376], ["O", 0.7131, 0.2378, 0.4888], ["O", 0.6036, 0.6063, 0.3348], ["O", 0.3249, 0.9316, 0.3406], ["Al", 0.106, 0.0868, 0.6364], ["O", 0.1935, 0.9414, 0.5688], ["Hf", 0.833, 0.6326, 0.5323], ["Hf", 0.54, 0.1205, 0.7278], ["Al", 0.6961, 0.3417, 0.3247], ["O", 0.971, 0.4273, 0.4108], ["Al", 0.3725, 0.2399, 0.6885], ["O", 0.3641, 0.65, 0.3318], ["O", 0.643, 0.8466, 0.8369], ["O", 0.909, 0.7045, 0.8081], ["O", 0.8765, 0.4211, 0.2982], ["O", 0.304, 0.5595, 0.695], ["Al", 0.9438, 0.808, 0.4287], ["O", 0.3582, 0.1208, 0.7403], ["O", 0.632, 0.9672, 0.4101], ["O", 0.0943, 0.6991, 0.3057], ["O", 0.3312, 0.3873, 0.3171], ["O", 0.6031, 0.1694, 0.2937], ["Hf", 0.8814, 0.6022, 0.3013], ["O", 0.3563, 0.8983, 0.5012], ["O", 0.8549, 0.4656, 0.6888], ["O", 0.6263, 0.3769, 0.4502], ["O", 0.0124, 0.0231, 0.5725], ["O", 0.1673, 0.2085, 0.254], ["O", 0.147, 0.9677, 0.6711], ["O", 0.8629, 0.913, 0.4169], ["O", 0.8844, 0.4972, 0.4935], ["O", 0.4422, 0.6997, 0.517], ["O", 0.553, 0.2954, 0.6874], ["Al", 0.1247, 0.5526, 0.4383], ["O", 0.6839, 0.4478, 0.5669], ["O", 0.1427, 0.2782, 0.3855], ["O", 0.8453, 0.3042, 0.5912], ["O", 0.7078, 0.1375, 0.8918], ["O", 0.4326, 0.2627, 0.5152], ["O", 0.4535, 0.7237, 0.6307], ["O", 0.9768, 0.8385, 0.5004], ["O", 0.2418, 0.9997, 0.258], ["Hf", 0.1254, 0.8977, 0.3182], ["O", 0.6973, 0.2657, 0.784], ["O", 0.1767, 0.2605, 0.6028], ["Hf", 0.5106, 0.4526, 0.2753], ["O", 0.5663, 0.6777, 0.4328], ["O", 0.8621, 0.8976, 0.8702], ["Al", 0.3148, 0.7445, 0.531], ["Al", 0.8779, 0.9122, 0.344], ["Hf", 0.0046, 0.4628, 0.5525], ["O", 0.8708, 0.7696, 0.6016], ["O", 0.7342, 0.8992, 0.3166], ["Al", 0.4646, 0.5786, 0.6661], ["Al", 0.8373, 0.8945, 0.5637], ["O", 0.348, 0.1715, 0.6201], ["Hf", 0.694, 0.8693, 0.4555], ["O", 0.7834, 0.5018, 0.371], ["O", 0.2798, 0.7824, 0.5966], ["Al", 0.175, 0.2012, 0.3274], ["O", 0.1257, 0.4738, 0.3286], ["Al", 0.7024, 0.1424, 0.8237], ["O", 0.1225, 0.8856, 0.4112], ["Hf", 0.3929, 0.009, 0.5899], ["O", 0.886, 0.1809, 0.3281], ["O", 0.711, 0.1953, 0.6821], ["O", 0.9756, 0.6192, 0.5803], ["Hf", 0.4083, 0.1261, 0.2986], ["Hf", 0.1787, 0.3715, 0.6679], ["Al", 0.2087, 0.6542, 0.3315], ["Hf", 0.8711, 0.3396, 0.7394], ["O", 0.1765, 0.8373, 0.7695], ["Al", 0.1901, 0.9818, 0.7431], ["Al", 0.1092, 0.994, 0.524], ["Al", 0.683, 0.9364, 0.7717], ["Al", 0.9502, 0.354, 0.3427], ["O", 0.4318, 0.432, 0.4282], ["Al", 0.2571, 0.6582, 0.6485], ["O", 0.9074, 0.7684, 0.3541], ["O", 0.7907, 0.0039, 0.5193], ["Hf", 0.691, 0.0735, 0.3395], ["O", 0.4049, 0.2631, 0.2448], ["O", 0.5296, 0.9061, 0.2912], ["O", 0.3801, 0.3951, 0.6687], ["O", 0.62, 0.6415, 0.6962], ["H", 0.1015, 0.1216, 0.2393], ["H", 0.9831, 0.8047, 0.2212], ["H", 0.2933, 0.2352, 0.2436], ["H", 0.4369, 0.8829, 0.2968], ["H", 0.7136, 0.2084, 0.9146], ["H", 0.5767, 0.8479, 0.8606], ["H", 0.7362, 0.8653, 0.8581], ["H", 0.871, 0.8693, 0.9058]]}, "definitions": "The barrier for holes is the channel's valence edge less the insulator's, and that for electrons is the insulator's conduction edge less the channel's. By our own rule, the glass's valence edge passes over one filled level for every 20 anions, which in oxides usually puts it 0.2 to 0.7 eV under the highest, and with nitrogen can put it further. Its conduction edge passes over up to as many empty levels that are spread over fewer than ten atoms.", "run_times": ["r²SCAN and HSE06 on the channel in our DFT code, 2 runs (3 to 12 atoms): 24 to 45 s each on 16 vCPUs (AMD EPYC, Intel Xeon).", "melt, quench and vibrations of the glass with PET-MAD, 6 runs (110 atoms): 1,183 to 3,055 s each on 4 vCPUs (AMD EPYC, Intel Xeon).", "r²SCAN relaxation of the glass in our DFT code, 6 runs (110 atoms): 103 to 421 s each on 16 vCPUs (AMD EPYC, Intel Xeon).", "levels of the glass in our DFT code, once with HSE06 and twice with dielectric-dependent PBE0, 6 runs (110 atoms): 289 to 497 s each on 16 vCPUs (AMD EPYC).", "melt and quench of the film with PET-MAD, 16 runs (144 atoms): 2,312 to 3,103 s each on 4 vCPUs (AMD EPYC).", "relaxation of the sheet on the film with PET-MAD and D3, 16 runs (180 atoms): 333 to 708 s each on 4 vCPUs (AMD EPYC, Intel Xeon).", "r²SCAN+rVV10 relaxation of the stack in our DFT code, 16 runs (180 atoms): 97 to 566 s each on 16 vCPUs (AMD EPYC, Intel Xeon)."]}